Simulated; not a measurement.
{"formula": "Ba4MgIn3", "space_group": "P4/mmm", "property": "magnetic moments under pressure", "method": {"name": "r²SCAN, from cells of slightly less and more volume with the shape and atoms relaxed, at 0 K", "program": "dft", "known_error": "In our tests of r²SCAN on three strongly magnetic metals, the net moment's fall with pressure was within 12% of the measured one in two of them, but three times too small in YFe₂, and in 29 crystals whose d ln m/d ln V was 1 or more, another meta-GGA found no magnetic order in half, and typically differed by a factor of two in the rest."}, "caution": "The crystal's structure or ground state is in some doubt; see the notes after the results.", "values": {"log_moment_slope_with_log_volume": 3.53, "hydrostatic_bulk_modulus_GPa": 22.0}, "structure": {"cell": {"a": 6.057, "c": 8.616}, "sites": [["Ba", "4i", 0, 0.5, 0.2543], ["Mg", "1a", 0, 0, 0], ["In", "1b", 0, 0, 0.5], ["In", "1c", 0.5, 0.5, 0], ["In", "1d", 0.5, 0.5, 0.5]], "relaxed_in": "r²SCAN", "starting_structure": "a calculated one from the Alexandria database"}, "ground_state": {"method": "r²SCAN", "program": "dft", "energy_above_hull_meV_per_atom": 62, "magnetic_order": "ferrimagnetic"}, "notes_on_the_results": {"notes": ["With 2% less and more volume (steps of 0.02 in ln V), and the shape and atoms relaxed, in the same magnetic order, the pressure changes by +0.46 and −0.42 GPa, which is a bulk modulus of 22.0 GPa. Each 1% of volume changes a by 0.32% and c by 0.36%.", "The integral of the spin density's size, which is 0.21 μB per atom, changes by −7.32% when squeezed and by +6.82% when stretched, so d ln m/d ln V is 3.53. The net moment changes by −0.007 and +0.005 μB per formula unit.", "The remaining notes are on the crystal's structure and ground state.", "DFT often gives a metal weak moments that the real one lacks, so this one's may not be real."]}, "run_times": {"this_property": ["r²SCAN relaxation in a fixed cell, 5 runs (8 atoms, 256 k-points, spin-polarised): from 16 s (1 step) to 25 s (2 steps) on 16 vCPUs (AMD EPYC), summing to 1.8 min."]}}